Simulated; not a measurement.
{"material": "amorphous SiO₂/largely crystalline HfO₂ with an oxide layer of 75% Li and 25% Na", "family": "dipole layers between amorphous silica and largely crystalline hafnia", "design": {"dopant": "Li", "codopant": "Na", "share": 25}, "added_cations_1e14_per_cm2": {"Li": 5.44, "Na": 1.81}, "method": "Learned potentials made this structure. NEP89 quenched the two films, and PET-MAD relaxed them, and then, with every mass set to 25 u, melted the middle of the stack at 5000 K, held it at 3200 K for 4.5 ps, cooled it to 1400 K in 9 ps and then to 100 K, and relaxed it. r²SCAN at 500 eV (PAW, Γ point, dipole correction) then relaxed it for up to 12 steps, towards 0.12 eV/Å. Atoms tagged 0 stayed where the potentials put them, and those tagged 2 moved as one body. The undoped stacks' and crystalline oxides' values were calculated beforehand in the DFT code, with the same PAW files. A threshold shift is the vacuum step of a blank, which is the same stack with a layer of HfO₂, less this stack's.", "check_against_measurements": "This method missed its check: for six elements, differences between mean shifts were 0.32 V off, where 0.25 was allowed and predicting no change gives 0.44. That supports a large change's direction, and not its size. The other quantities are unchecked. No measured shift was compared for Li. No measured shift was compared for Na.", "limits": "There is no silicon channel, gate metal or fixed charge, and the layer was put at the interface by hand. The potentials have no explicit long-range electrostatics. PET-MAD's energies favour large dipoles more than r²SCAN's do, so it probably exaggerates differences between layers. The slab's free faces can set its gap. The melt's height is fixed by an assumed volume for each oxide, which the added thickness mostly repeats.", "note": "This is one small glass. Its step scatters from glass to glass by 0.6 to 1.2 V, depending on the layer, so only the mean of many is a prediction. A state's shares are as the DFT code divides it among the atoms, and another division would give other shares.", "zero_of_the_shifts": "The blank only adds HfO₂ to HfO₂, which should shift nothing, yet its vacuum step lies 0.26 ± 0.05 V from that of the stack with no layer, for an unknown cause. So the zero of these shifts is unsure by about that much, and those from the blank were mostly more negative than the measured ones.", "threshold_shift_of_all_cells_V": {"mean": -1.028, "standard_error": 0.078, "cells": 127, "mean_from_the_stack_with_no_layer": -0.762}, "r2SCAN": {"vacuum_step_hafnia_less_silica_eV": -0.268, "slab_gap_eV": 4.532, "highest_filled_state_shares": {"O": 0.95, "Si": 0.0, "Hf": 0.05, "Li": 0.0, "Na": 0.0}, "lowest_empty_state_shares": {"O": 0.57, "Si": 0.17, "Hf": 0.23, "Li": 0.02, "Na": 0.02}, "threshold_shift_V": -1.149, "largest_force_left_eV_per_angstrom": 0.117, "dopants": {"Li": {"effective_coordination_number": 3.17, "oxygen_bond_angstrom": 1.944, "share_of_its_oxygens_on_Si": 0.65, "share_of_its_oxygens_on_Hf": 0.71}, "Na": {"effective_coordination_number": 3.96, "oxygen_bond_angstrom": 2.375, "share_of_its_oxygens_on_Si": 0.67, "share_of_its_oxygens_on_Hf": 0.78}}, "Si_O_Si_bridges": 42, "oxygens_on_one_Si": 12, "O_O_bonds": 0}, "structure_from_the_learned_potentials": {"cell_angstrom": [10.5, 10.5, 28.0], "elements": "O O O O O O Si O O O O O Si Si O O Si O O Si O O Si Si O O O Si O Si Si O O O O O Si O O O Si O O Si Si Si O Si Si Si Si Si O O Si Si O O O O O Si O O Si O O O O O O O Hf O Hf Hf O Hf Hf Hf O Hf O O O O O O O Hf Hf O Hf Hf O O O O Hf O O O Hf O O O O Hf O O O O O Hf O O O Hf Hf Hf O Hf O O O Hf Hf O O O O O O O O O O Hf Hf O O O Hf O Li Li O Li O Na O Li Li O Na Li", "tags": "110111010000111101000011111101010110011010100010111110011111100110000001211121212222122121212111212211212112111221112111122221221122122221211122111111111111", "positions_angstrom": [[6.528, 2.988, 11.722], [2.853, 10.431, 13.032], [5.738, 10.232, 6.477], [5.255, 6.164, 13.648], [5.297, 7.638, 11.394], [4.524, 1.649, 10.619], [6.43, 6.566, 7.705], [2.37, 4.049, 12.957], [1.25, 0.537, 7.59], [0.655, 1.933, 5.47], [3.642, 8.702, 6.915], [6.142, 5.999, 9.227], [5.404, 1.774, 11.997], [4.908, 6.498, 10.23], [10.074, 1.302, 9.27], [7.154, 0.549, 15.697], [0.728, 7.141, 8.106], [2.28, 2.085, 9.542], [9.621, 7.134, 5.559], [8.644, 1.46, 8.444], [10.139, 5.967, 7.863], [3.02, 0.403, 5.797], [3.298, 3.178, 14.018], [9.735, 0.974, 13.17], [7.788, 5.775, 12.72], [8.676, 1.567, 12.065], [8.953, 4.068, 11.16], [1.453, 5.369, 13.292], [0.461, 9.756, 5.364], [5.196, 7.663, 13.022], [0.999, 1.764, 8.627], [4.395, 5.195, 10.946], [2.16, 6.698, 7.454], [1.06, 7.44, 9.645], [6.062, 0.428, 12.412], [4.944, 6.432, 6.991], [1.363, 0.512, 5.973], [7.813, 2.315, 9.554], [1.751, 6.277, 11.953], [7.773, 0.113, 8.218], [3.418, 0.899, 9.747], [8.379, 9.39, 6.048], [9.958, 9.286, 17.13], [7.14, 9.61, 7.105], [4.124, 10.233, 6.854], [3.674, 7.267, 7.626], [4.414, 2.498, 13.075], [10.28, 2.947, 6.454], [0.759, 7.305, 11.201], [9.191, 5.383, 12.093], [1.721, 10.165, 11.926], [8.033, 2.731, 11.117], [10.039, 2.146, 14.277], [0.056, 8.493, 7.511], [9.87, 8.713, 6.058], [3.383, 9.728, 14.39], [0.555, 0.736, 12.236], [0.954, 8.728, 11.953], [4.008, 4.102, 15.108], [1.865, 6.067, 14.658], [10.346, 5.04, 13.202], [9.252, 5.818, 6.507], [8.962, 2.128, 6.992], [3.859, 8.272, 13.766], [0.754, 2.473, 15.32], [9.746, 4.379, 5.863], [3.961, 7.389, 9.221], [6.796, 8.162, 7.768], [7.65, 5.815, 6.913], [4.055, 0.388, 8.348], [0.745, 3.134, 7.77], [2.518, 10.275, 10.506], [5.222, 6.547, 21.106], [8.71, 1.524, 19.021], [7.188, 6.436, 14.537], [6.858, 7.184, 18.128], [5.221, 2.663, 22.579], [5.452, 0.49, 16.921], [3.471, 3.959, 22.209], [2.102, 0.058, 17.245], [1.722, 2.664, 22.581], [6.973, 9.21, 22.206], [10.472, 0.18, 20.82], [6.971, 2.71, 20.624], [4.033, 9.647, 17.685], [5.224, 7.915, 22.577], [5.221, 10.356, 22.631], [3.204, 6.898, 16.752], [3.469, 2.708, 20.624], [1.893, 5.369, 16.937], [3.472, 9.21, 22.206], [6.189, 2.591, 16.801], [6.969, 3.959, 22.209], [10.446, 2.523, 18.442], [0.198, 6.431, 16.943], [0.565, 1.496, 16.645], [3.472, 0.182, 20.817], [4.64, 10.453, 15.089], [8.719, 6.546, 21.107], [10.475, 7.96, 20.62], [8.715, 6.921, 18.905], [3.535, 1.52, 16.991], [10.472, 9.207, 22.208], [8.599, 7.588, 15.315], [3.473, 5.432, 20.82], [1.762, 6.594, 18.949], [5.319, 1.645, 18.928], [1.721, 6.546, 21.104], [1.748, 1.349, 18.963], [8.99, 3.591, 17.638], [0.7, 3.986, 15.816], [8.722, 7.914, 22.578], [8.721, 10.356, 22.636], [7.221, 2.957, 18.529], [2.201, 2.142, 14.646], [3.874, 4.442, 17.678], [10.472, 2.707, 20.627], [8.426, 9.482, 15.911], [0.023, 7.776, 18.404], [3.362, 2.769, 18.545], [6.907, 9.071, 17.337], [5.223, 1.296, 21.106], [3.473, 7.959, 20.622], [1.721, 5.105, 22.632], [5.221, 5.106, 22.633], [5.558, 4.563, 16.429], [1.721, 1.296, 21.108], [8.723, 2.665, 22.582], [6.082, 6.576, 16.329], [7.231, 4.523, 15.196], [8.718, 5.105, 22.635], [6.97, 5.432, 20.819], [1.514, 3.841, 18.359], [6.975, 7.96, 20.621], [1.721, 7.914, 22.576], [6.974, 0.184, 20.819], [1.722, 10.355, 22.634], [3.392, 7.882, 18.453], [10.47, 3.96, 22.21], [2.146, 9.599, 15.432], [5.131, 6.978, 19.014], [6.644, 4.836, 18.188], [8.723, 1.297, 21.11], [10.469, 5.432, 20.821], [6.228, 10.328, 14.096], [9.514, 4.923, 16.408], [9.743, 6.725, 11.322], [5.721, 4.771, 12.305], [1.667, 9.087, 18.499], [7.615, 9.403, 11.916], [9.201, 10.174, 13.97], [3.11, 3.971, 11.064], [7.56, 2.538, 15.387], [6.515, 8.363, 13.663], [0.534, 7.898, 15.075], [3.648, 6.655, 14.902]]}, "structure_after_r2SCAN": {"cell_angstrom": [10.5, 10.5, 28.0], "elements": "O O O O O O Si O O O O O Si Si O O Si O O Si O O Si Si O O O Si O Si Si O O O O O Si O O O Si O O Si Si Si O Si Si Si Si Si O O Si Si O O O O O Si O O Si O O O O O O O Hf O Hf Hf O Hf Hf Hf O Hf O O O O O O O Hf Hf O Hf Hf O O O O Hf O O O Hf O O O O Hf O O O O O Hf O O O Hf Hf Hf O Hf O O O Hf Hf O O O O O O O O O O Hf Hf O O O Hf O Li Li O Li O Na O Li Li O Na Li", "tags": "110111010000111101000011111101010110011010100010111110011111100110000001211121212222122121212111212211212112111221112111122221221122122221211122111111111111", "positions_angstrom": [[6.531, 2.798, 11.735], [2.909, 10.19, 12.946], [5.738, 10.232, 6.477], [5.235, 5.885, 13.558], [5.321, 7.504, 11.399], [4.463, 1.53, 10.698], [6.43, 6.566, 7.705], [2.355, 3.743, 12.885], [1.25, 0.537, 7.59], [0.655, 1.933, 5.47], [3.642, 8.702, 6.915], [6.142, 5.999, 9.227], [5.413, 1.582, 12.034], [4.885, 6.436, 10.205], [10.07, 1.313, 9.261], [7.157, 0.169, 15.669], [0.728, 7.141, 8.106], [2.272, 2.027, 9.565], [9.621, 7.134, 5.559], [8.644, 1.46, 8.444], [10.139, 5.967, 7.863], [3.02, 0.403, 5.797], [3.256, 2.909, 14.004], [9.692, 0.662, 13.066], [7.746, 5.542, 12.613], [8.68, 1.348, 11.966], [8.976, 3.87, 11.101], [1.427, 5.069, 13.2], [0.461, 9.756, 5.364], [5.192, 7.418, 13.025], [0.999, 1.764, 8.627], [4.365, 5.096, 10.842], [2.16, 6.698, 7.454], [1.037, 7.381, 9.647], [6.08, 0.214, 12.366], [4.944, 6.432, 6.991], [1.363, 0.512, 5.973], [7.756, 2.264, 9.524], [1.712, 5.917, 11.806], [7.773, 0.113, 8.218], [3.388, 0.813, 9.764], [8.379, 9.39, 6.048], [9.945, 8.838, 17.009], [7.14, 9.61, 7.105], [4.124, 10.233, 6.854], [3.674, 7.267, 7.626], [4.497, 2.278, 13.192], [10.28, 2.947, 6.454], [0.771, 7.075, 11.185], [9.176, 5.18, 12.039], [1.748, 9.922, 11.876], [8.024, 2.558, 11.102], [10.021, 1.79, 14.206], [0.056, 8.493, 7.511], [9.87, 8.713, 6.058], [3.368, 9.438, 14.31], [0.532, 0.433, 12.156], [1.081, 8.44, 11.993], [3.816, 3.879, 15.161], [1.852, 5.785, 14.539], [10.312, 4.793, 13.148], [9.252, 5.818, 6.507], [8.962, 2.128, 6.992], [3.815, 7.972, 13.706], [0.75, 2.092, 15.232], [9.746, 4.379, 5.863], [3.961, 7.389, 9.221], [6.796, 8.162, 7.768], [7.65, 5.815, 6.913], [4.055, 0.388, 8.348], [0.745, 3.134, 7.77], [2.486, 10.137, 10.43], [5.25, 6.074, 21.002], [8.731, 1.087, 18.91], [7.153, 6.065, 14.483], [6.898, 6.756, 18.088], [5.249, 2.19, 22.475], [5.444, 0.092, 16.863], [3.499, 3.486, 22.105], [2.116, -0.356, 17.17], [1.75, 2.191, 22.478], [7.001, 8.738, 22.103], [10.5, -0.292, 20.717], [6.999, 2.237, 20.521], [4.04, 9.224, 17.585], [5.252, 7.443, 22.473], [5.249, 9.883, 22.527], [3.267, 6.468, 16.657], [3.498, 2.236, 20.52], [1.954, 4.945, 16.839], [3.5, 8.737, 22.103], [6.176, 2.228, 16.72], [6.997, 3.487, 22.105], [10.459, 2.088, 18.349], [0.254, 6.016, 16.838], [0.578, 1.1, 16.542], [3.5, -0.291, 20.713], [4.633, 10.124, 15.017], [8.748, 6.073, 21.003], [10.503, 7.487, 20.516], [8.761, 6.455, 18.814], [3.534, 1.123, 16.903], [10.5, 8.734, 22.104], [8.624, 7.178, 15.19], [3.501, 4.959, 20.716], [1.802, 6.141, 18.845], [5.352, 1.178, 18.823], [1.749, 6.073, 21.001], [1.754, 0.899, 18.87], [9.028, 3.188, 17.558], [0.717, 3.616, 15.696], [8.75, 7.442, 22.474], [8.749, 9.884, 22.532], [7.25, 2.539, 18.429], [2.199, 1.792, 14.546], [3.946, 4.031, 17.711], [10.5, 2.234, 20.523], [8.396, 9.062, 15.815], [0.047, 7.338, 18.295], [3.37, 2.343, 18.466], [6.951, 8.619, 17.255], [5.251, 0.824, 21.002], [3.501, 7.486, 20.518], [1.749, 4.632, 22.528], [5.249, 4.633, 22.53], [5.543, 4.192, 16.394], [1.749, 0.823, 21.005], [8.751, 2.192, 22.478], [6.102, 6.181, 16.274], [7.141, 4.126, 15.043], [8.746, 4.633, 22.531], [6.998, 4.959, 20.715], [1.548, 3.39, 18.223], [7.003, 7.488, 20.517], [1.749, 7.441, 22.472], [7.002, -0.289, 20.715], [1.75, 9.882, 22.53], [3.42, 7.448, 18.355], [10.498, 3.487, 22.107], [2.114, 9.282, 15.318], [5.155, 6.535, 18.921], [6.706, 4.431, 18.097], [8.752, 0.824, 21.006], [10.497, 4.959, 20.717], [6.23, 10.062, 14.051], [9.575, 4.529, 16.316], [9.737, 6.538, 11.295], [5.746, 4.606, 12.155], [1.684, 8.634, 18.377], [7.556, 9.082, 11.906], [9.114, 9.848, 13.8], [3.055, 3.892, 10.99], [7.494, 2.167, 15.28], [6.496, 8.092, 13.711], [0.523, 7.54, 15.022], [3.633, 6.293, 14.802]]}, "run_times": ["melt and quench of 2 cells with the learned potential PET-MAD, 64 runs (156 atoms): 2,222 to 4,991 s each on 4 vCPUs (AMD EPYC, Intel Xeon).", "r²SCAN relaxation, 127 runs (156 atoms): 95 to 758 s each on 16 vCPUs (AMD EPYC, Intel Xeon).", "HSE06 single point, 4 runs (156 atoms): 324 to 595 s each on 16 vCPUs (AMD EPYC, Intel Xeon)."]}